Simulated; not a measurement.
{"formula": "V5Cr4Ga", "space_group": "P4/mmm", "property": "relaxed structure and formation energy", "method": {"name": "r²SCAN", "program": "dft", "known_error": "On magnetic metals in our tests, it missed measured formation enthalpies by 0.08 eV per atom and volumes by 2% on average."}, "notes": ["A learned potential took the relaxation's first steps, and DFT finished it. No distortion of lower symmetry was looked for, except any that an order of spins or orbitals brings, so the crystal may be unstable against one.", "The hull is built from a list of measured and predicted phases of these elements, in the same method. Most of those were relaxed by a learned potential and then loosely by DFT, which in a few left the potential's cell as it was.", "In our tests the cohesive energies of 22 transition metals missed by 0.4 eV per atom on average, and a compound carries its elements' errors in proportion.", "The states at the Fermi level are averaged over about 0.1 eV.", "A label such as V1 counts that element's sites, in the structure's order.", "The formation energy is relative to bcc V, antiferromagnetic bcc Cr and α-Ga.", "Our list of phases has no other structure of this formula, so none was compared.", "r²SCAN puts the magnetic metals Cr, Fe and Co too low in energy beside many of their compounds, so one that has been made can seem unstable, most of all where that element is among its competing phases. In our tests, the formation energies of CoSb, Co₂P, Zr₂Co, HfCo₂, FeGe, FeSi and Cr₃Si lay about 0.1 to 0.2 eV per atom above measured ones, but those of Pt's alloys with Cr or Fe (CrPt₃, FePt, FePt₃ and Fe₃Pt) lay about as far below.", "r²SCAN can give a metal moments that are too large, or that the real one lacks, and can choose the wrong order."], "structure": {"cell": {"a": 2.996, "c": 14.537}, "sites": [["V", "1a", 0, 0, 0], ["V", "2g", 0, 0, 0.1986], ["V", "2g", 0, 0, 0.3918], ["Cr", "2h", 0.5, 0.5, 0.1003], ["Cr", "2h", 0.5, 0.5, 0.3015], ["Ga", "1d", 0.5, 0.5, 0.5]], "relaxed_in": "r²SCAN", "before_relaxation": {"source": "a calculated one from the Alexandria database", "space_group": "P4/mmm", "cell": {"a": 2.96, "c": 14.522}, "sites": [["V", "1a", 0, 0, 0], ["V", "2g", 0, 0, 0.1975], ["V", "2g", 0, 0, 0.3897], ["Cr", "2h", 0.5, 0.5, 0.0995], ["Cr", "2h", 0.5, 0.5, 0.3003], ["Ga", "1d", 0.5, 0.5, 0.5]]}}, "values": {"formation_energy_eV_per_atom": -0.044, "energy_above_hull_meV_per_atom": 61, "cohesive_energy_eV_per_atom": 4.06, "band_gap_eV": 0.0, "states_at_fermi_level_per_eV_per_atom": 0.72, "unenhanced_sommerfeld_coefficient_mJ_per_K2_per_mol_of_atoms": 1.69, "density_g_per_cm3": 6.78, "volume_Å3_per_atom": 13.05, "magnetic_order": "antiferromagnetic", "kind_of_order_is_decided_in_this_method": true, "net_moment_μB_per_formula_unit": 0.0, "dimensions_of_bonding": 3, "is_polar": false, "nearest_neighbours_Å": {"V–Cr": 2.49, "V–Ga": 2.64}, "neighbours": {"V1": "8 Cr at 2.57 Å and 6 V (2 at 2.89 and 4 at 3.00 Å)", "V2": "8 Cr (4 at 2.55 and 4 at 2.59 Å) and 6 V (1 at 2.81, 1 at 2.89 and 4 at 3.00 Å)", "V3": "4 Cr at 2.49 Å, 4 Ga at 2.64 Å and 6 V (1 at 2.81, 4 at 3.00 and 1 at 3.14 Å)", "Cr1": "8 V (4 at 2.55 and 4 at 2.57 Å) and 6 Cr (2 at 2.92 and 4 at 3.00 Å)", "Cr2": "8 V (4 at 2.49 and 4 at 2.59 Å), 1 Ga at 2.89 Å and 5 Cr (1 at 2.92 and 4 at 3.00 Å)", "Ga": "8 V at 2.64 Å, 2 Cr at 2.89 Å and 4 Ga at 3.00 Å"}, "lowest_mixture_of_other_formulas": [{"formula": "V13Ga3", "space_group": "Fm-3", "share_of_atoms": 0.533, "formation_energy_eV_per_atom": -0.196, "structure_is_from": "our own calculations"}, {"formula": "Cr", "share_of_atoms": 0.4}, {"formula": "V", "share_of_atoms": 0.067}], "energy_above_that_mixture_meV_per_atom": 61}, "run_times": {"relaxation_and_ground_state": ["The learned potential PET-OMat, first guess at the structure, which DFT may not use (10 atoms): 8 s on 4 vCPUs (AMD EPYC).", "r²SCAN single point, 64 runs (10 atoms): from 16 s (507 k-points, light settings) to 7.6 min (324 k-points, spin-polarised, light settings) on 4 vCPUs, summing to 1.9 h.", "r²SCAN single point, 25 runs (spin-polarised): from 21 s (20 atoms, 196 k-points, light settings) to 3.0 min (10 atoms, 507 k-points, light settings) on 16 vCPUs (AMD EPYC), summing to 35 min.", "r²SCAN relaxation, 4 runs (spin-polarised): from 83 s (10 atoms, 324 k-points, 6 steps) to 4.1 min (10 atoms, 324 k-points, 4 steps) on 16 vCPUs (AMD EPYC), summing to 9.1 min.", "r²SCAN relaxation, with its SCF unconverged (10 atoms, 324 k-points, spin-polarised): 81 s on 16 vCPUs (AMD EPYC).", "r²SCAN single point with band energies (20 atoms, 338 k-points, bands at 126 k-points, spin-polarised): 91 s on 16 vCPUs (AMD EPYC).", "Together these used 20 vCPU-hours."]}}